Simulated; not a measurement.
{"formula": "Fe3Pt2", "space_group": "P4/mmm", "property": "Bader charges", "method": {"name": "r²SCAN, with Bader's analysis of the density", "program": "our DFT code", "known_error": "In our tests on over 100 crystals, our DFT code's and VASP's mean charges of an element differed by 0.01 e in the median, and by about 0.3 e at most, in perchlorates, where our DFT code's match a calculation with all the electrons."}, "notes": ["Sites are numbered by element in the order of the structure's list, and are given only where an element's atoms differ by 0.05 e or more.", "A Bader charge is not an oxidation state: in a salt it's usually smaller, and in an alloy it also counts how the atoms share the space.", "Our own script averages the atoms' charges, and gives any maximum of the density on a bond between two like atoms of a non-metal or metalloid to those atoms.", "Electrons between the atoms, as in an electride, count as an atom's unless the density has a maximum there.", "The values leave out spin–orbit coupling.", "The remaining notes are on the crystal's structure and ground state.", "r²SCAN puts the magnetic metals Cr, Fe and Co too low in energy beside many of their compounds, so one that has been made can seem unstable, most of all where that element is among its competing phases.", "r²SCAN can give a metal moments that are too large, or that the real one lacks, and can choose the wrong order."], "structure": {"cell": {"a": 2.762, "c": 17.739}, "sites": [["Fe", "1a", 0, 0, 0], ["Fe", "1d", 0.5, 0.5, 0.5], ["Fe", "2g", 0, 0, 0.2076], ["Fe", "2g", 0, 0, 0.4126], ["Pt", "2h", 0.5, 0.5, 0.1032], ["Pt", "2h", 0.5, 0.5, 0.3131]], "relaxed_in": "r²SCAN", "starting_structure": "a guess, made by putting other elements into another crystal's structure, and relaxing or resizing it with learned potentials"}, "values": {"mean_charges_e": {"Fe": 0.53, "Pt": -0.79}, "charges_of_unlike_sites_e": {"Fe1": 0.79, "Fe2": 0.01, "Fe3": 0.78, "Fe4": 0.39}, "mean_basin_volumes_Å3": {"Fe": 10.6, "Pt": 17.9}}, "ground_state": {"method": "r²SCAN", "program": "our DFT code", "energy_above_hull_meV_per_atom": 16, "magnetic_order": "ferromagnetic"}, "run_times": {"this_property": ["Our DFT code, r²SCAN single point with Bader charges (10 atoms, 676 k-points, spin-polarised): 29 s on 16 vCPUs (AMD EPYC)."]}}